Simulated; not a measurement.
{"formula": "Ag3Cl4F", "space_group": "Cc", "property": "orbital make-up of the electronic states", "method": {"name": "r²SCAN+rVV10, with Löwdin's projections of the states", "program": "our DFT code", "known_error": "In our tests on 61 crystals, our DFT code and VASP agreed within 0.05 eV on a centre and 1 point on a share nine times in ten, but another choice of orbitals often changes a share by 10 to 60% of itself, and typically moves a centre by 0.1 eV, or by 0.3 for an early metal's d and 0.7 for a metal's p."}, "notes": ["Our DFT code projects the states on free atoms' orbitals, made orthogonal by Löwdin's method, and our own script averages over energy, so counts and shares are approximate.", "A shell's centre is the mean energy of the middle 80% of its filled states, over all its element's atoms, and its marks are the means around their 10% and 90% points. Its count includes its share of the bonds, so a formally empty shell has one too.", "What a shell has below the lowest energy that is counted, as in the 2s bands of N, O and F, is left out, so its count can be short.", "Energies are from the valence-band top, and states are counted down to −12 eV. A shell may have gaps between its marks, so its centre is a mean and needn't be a level. Weight in a distant band can pull a mark far out, and the centre too.", "The shares of the highest filled and the lowest empty state are means over any states that are degenerate with them. Those within 0.3 eV can differ, since a flatter band nearby can outweigh that state.", "The rest of the states lies in shells that aren't named, such as most elements' outer s, or in no orbital, as between the atoms. Most metals' empty p shells aren't projected on, so their neighbours' counts and shares take in part of that weight.", "The remaining notes are on the crystal's structure and ground state.", "r²SCAN+rVV10 can choose the wrong magnetic order, or give one to a crystal that really has none."], "caution": "The crystal's structure or ground state is in some doubt; see the notes after the results.", "structure": {"cell": {"a": 12.121, "b": 6.288, "c": 10.022, "beta": 114.62}, "sites": [["Ag", "4a", 0, 0.0048, 0], ["Ag", "4a", 0.1519, 0.5084, 0.7367], ["Ag", "4a", 0.2533, 0.0155, 0.4331], ["Cl", "4a", 0.0489, 0.1742, 0.2787], ["Cl", "4a", 0.1524, 0.2893, 0.987], ["Cl", "4a", 0.2489, 0.205, 0.6869], ["Cl", "4a", 0.453, 0.1358, 0.0785], ["F", "4a", 0.3159, 0.3215, 0.381]], "relaxed_in": "r²SCAN+rVV10", "starting_structure": "a calculated one from the Alexandria database"}, "values": {"filled_shells": {"Ag 4d": {"electrons_per_atom": 9.6, "centre_eV": -2.82, "lower_mark_eV": -4.9, "upper_mark_eV": -1.0}, "Cl 3p": {"electrons_per_atom": 5.5, "centre_eV": -2.88, "lower_mark_eV": -5.0, "upper_mark_eV": -0.7}, "F 2p": {"electrons_per_atom": 5.7, "centre_eV": -3.78, "lower_mark_eV": -5.4, "upper_mark_eV": -1.5}}, "shares_within_0.3_eV_of_the_valence_band_top_percent": {"Cl 3p": 51, "Ag 4d": 43, "F 2p": 4, "the rest": 2}, "shares_within_0.3_eV_of_the_conduction_band_bottom_percent": {"Cl 3p": 50, "Ag 4d": 41, "F 2p": 7, "the rest": 2}, "shares_of_the_highest_filled_state_percent": {"Cl 3p": 54, "Ag 4d": 41, "F 2p": 4, "the rest": 1}, "shares_of_the_lowest_empty_state_percent": {"Cl 3p": 51, "Ag 4d": 42, "F 2p": 4, "the rest": 2}}, "ground_state": {"method": "r²SCAN+rVV10", "program": "our DFT code", "energy_above_hull_meV_per_atom": 43, "magnetic_order": "antiferromagnetic", "kind_of_order_is_decided_in_this_method": false}, "notes_on_the_results": {"notes": ["The remaining notes are on the crystal's structure and ground state.", "The crystal's relaxation moved far from the starting structure.", "Started from a learned potential's guess instead, DFT relaxes the crystal into another form, with space group Cc and 20.99 Å³ per atom, which is 14 meV per atom lower.", "Another structure of this formula, one from Alexandria in space group Cc too but with its atoms arranged differently, lies 14 meV per atom below the crystal.", "In r²SCAN+rVV10, a gap as narrow as this crystal's is often half the real one, or less."]}, "run_times": {"this_property": ["Our DFT code, r²SCAN+rVV10 single point with density of states (32 atoms, 60 k-points, 270-point k-mesh for the density of states, spin-polarised): 9.6 min on 16 vCPUs (Intel Xeon)."]}}